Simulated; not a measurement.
{"formula": "MnIn4SnS8", "space_group": "R3m", "property": "Bader charges", "method": {"name": "r²SCAN, with Bader's analysis of the density", "program": "our DFT code", "known_error": "In our tests on over 100 crystals, our DFT code's and VASP's mean charges of an element differed by 0.01 e in the median, and by about 0.3 e at most, in perchlorates, where our DFT code's match a calculation with all the electrons."}, "notes": ["Sites are numbered by element in the order of the structure's list, and are given only where an element's atoms differ by 0.05 e or more.", "A Bader charge is not an oxidation state: in a salt it's usually smaller, and in an alloy it also counts how the atoms share the space.", "Our own script averages the atoms' charges, and gives any maximum of the density on a bond between two like atoms of a non-metal or metalloid to those atoms.", "Electrons between the atoms, as in an electride, count as an atom's unless the density has a maximum there.", "The values leave out spin–orbit coupling.", "The remaining notes are on the crystal's structure and ground state.", "Without a U, r²SCAN can turn an insulating sulfide or selenide with moments into a metal, as r²SCAN did GaV₄S₈ in our tests, though most such metals had no gap in HSE06 either.", "r²SCAN can give a metal moments that are too large, or that the real one lacks, and can choose the wrong order."], "caution": "The crystal's structure or ground state is in some doubt; see the notes after the results.", "values": {"mean_charges_e": {"Mn": 1.29, "In": 1.41, "Sn": 1.05, "S": -1.0}, "charges_of_unlike_sites_e": {"In1": 1.32, "In2": 1.43, "S1": -0.96, "S2": -0.92, "S3": -1.01, "S4": -1.02}, "mean_basin_volumes_Å3": {"Mn": 11.4, "In": 16.5, "Sn": 21.9, "S": 27.9}}, "structure": {"cell": {"a": 7.693, "c": 18.889}, "sites": [["Mn", "3a", 0, 0, 0], ["In", "3a", 0, 0, 0.3669], ["In", "9b", 0.1572, 0.8428, 0.8292], ["Sn", "3a", 0, 0, 0.5362], ["S", "3a", 0, 0, 0.2329], ["S", "3a", 0, 0, 0.7519], ["S", "9b", 0.1537, 0.8463, 0.0807], ["S", "9b", 0.1816, 0.8184, 0.5836]], "relaxed_in": "r²SCAN", "starting_structure": "a calculated one from the Alexandria database"}, "ground_state": {"method": "r²SCAN", "program": "our DFT code", "energy_above_hull_meV_per_atom": 64, "magnetic_order": "ferromagnetic"}, "notes_on_the_results": {"notes": ["The remaining notes are on the crystal's structure and ground state.", "The crystal's relaxation moved far from the starting structure."]}, "run_times": {"this_property": ["Our DFT code, r²SCAN single point with Bader charges (14 atoms, 7×7×7 k-mesh, spin-polarised): 47 s on 16 vCPUs (AMD EPYC)."]}}